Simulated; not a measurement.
{"formula": "Ca2Pd2Al", "space_group": "Fdd2", "property": "optical response and colour of a metal", "method": {"name": "r²SCAN", "program": "dft", "known_error": "In our tests on 21 metals, its reflectance near 633 nm missed the measured one by 4 percentage points in the median, but by 19 to 28 in copper, TiN and AuAl₂, and in an earlier test by 38 in VN."}, "notes": ["The spectrum is that of independent particles, without local fields or spin–orbit coupling. The free electrons' damping isn't calculated, but taken as 0.1 eV. The transitions between bands are smeared by 0.1 eV, and their lifetimes, which would smooth peaks and dips, are left out.", "A reflectance is a flat surface's at normal incidence, and the colour is that of its mirror reflection in daylight. They and ε are means over polarisations. The film is free-standing and has that mean ε, and the sunlight is AM1.5G. The sphere is far smaller than the wavelength, and a value for a range is a mean over photon energy.", "The lowest plasmon is taken as the first energy at which ε₁ rises through zero with an ε₂ under 2, or under 5 if that zero is sharp. The strongest peak of energy loss can lie far higher. Over 8 eV ε₁ often grazes zero, so the plasmon can be many eV wide, and another zero could have counted. Its energy hasn't been tested against measurement."], "structure": {"cell": {"a": 10.035, "b": 15.252, "c": 5.734}, "sites": [["Ca", "16b", 0.0818, 0.2011, 0], ["Pd", "16b", 0.0855, 0.1279, 0.4967], ["Al", "8a", 0, 0, 0.2663]], "relaxed_in": "r²SCAN", "starting_structure": "a guess, made by putting other elements into another crystal's structure, and relaxing or resizing it with learned potentials"}, "values": {"unscreened_plasma_energy_of_free_electrons_eV": 2.67, "least_unscreened_plasma_energy_over_polarisations_eV": 1.86, "polarisation_of_plasmon_and_onset": "along b", "lowest_plasmon_eV": 9.23, "interband_onset_eV": null, "reflectance_percent": {"450 nm": 49, "550 nm": 62, "633 nm": 69, "650 nm": 70}, "permittivity_at_633_nm": {"ε1": -10, "ε2": 9.8}, "interband_ε2": {"0.5 eV": 96, "0.75 eV": 64, "1 eV": 39, "1.25 eV": 25, "1.5 eV": 20, "2 eV": 9.2, "3 eV": 5.3, "5 eV": 4.4}, "plasmonic_quality_−ε1/ε2_at_633_nm": 1.1, "colour_CIELAB": {"L*": 83, "a*": 0, "b*": 12, "C*": 12}, "sunlight_absorbed_by_an_opaque_piece_percent": 34, "daylight_through_a_10_nm_film_percent": 43, "width_of_hyperbolic_range_eV": 0.0, "absorption_of_a_small_sphere_in_water_um2_per_um3": {"400 to 700 nm": 34, "700 to 1350 nm": 4.6}, "mean_interband_ε2_from_800_to_2500_nm": 44}, "ground_state": {"method": "r²SCAN", "program": "dft", "energy_above_hull_meV_per_atom": 15, "magnetic_order": "none"}, "notes_on_the_results": {"notes": ["The free electrons' plasma energy is 2.67 eV (2.4 along a, 3.5 along b and 1.9 along c). The plasmon is given for light polarised along b, where the crystal conducts best. With the transitions between bands, the lowest plasmon lies at 9.23 eV, where that polarisation's ε₁ rises through zero and ε₂, with the free electrons' part, is 1.6.", "For light polarised along b, the ε₂ of the transitions between bands is already over 1 at 0.3 eV, the lowest energy that is looked at, so no onset is given. A clear window, in which it stays under 1 just above the plasmon, is looked for only where the plasmon lies under 5 eV.", "At 633 nm, by axis, ε is −8.9 + 12i along a, −14 + 7.0i along b and −8.2 + 11i along c. Depending on the polarisation, it reflects 64% along a, 80% along b and 63% along c, a contrast of 17 points.", "The absorption of a small sphere of it in water has no strong, clear peak between 0.5 and 5 eV, but rises to 86 μm² per μm³ by 5 eV. The sphere's plasmon needs ε₁ near −3.5 and a small ε₂.", "From 2.96 eV to 4.30 eV, ε₁ is negative for one polarisation and positive for another, and that is the widest of several such stretches. But to count as hyperbolic it has to be larger in size than ε₂ in both, and no such range is 0.05 eV wide. Within that stretch it comes nearest at 3.92 eV, where ε is −1.4 + 4.6i along a, −1.5 + 3.9i along b and 1.9 + 5.6i along c.", "The remaining notes are on the crystal's structure and ground state.", "The crystal lies 15 meV per atom above another structure of this formula, one from the Materials Project in space group C2/c."]}, "run_times": {"this_property": ["r²SCAN single point with independent-particle optics (10 atoms, 324 k-points, 163 bands, k·p interpolation between the k-points): 6.2 min on 4 vCPUs (Intel Xeon)."]}}